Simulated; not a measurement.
{"formula": "NaAg2Bi3Se6", "space_group": "C2/m", "property": "relaxed structure and formation energy", "method": {"name": "r²SCAN+rVV10", "program": "dft"}, "notes": ["A learned potential took the relaxation's first steps, and DFT finished it. No distortion of lower symmetry was looked for, except any that an order of spins or orbitals brings, so the crystal may be unstable against one.", "The values with spin–orbit coupling rest on a further run, with no atom moved. All the others leave it out. In our tests on four compounds of Pb, formation energies lay 0.12 eV per atom below measured enthalpies on average without the coupling, and 0.03 below with it.", "The hull is built from a list of measured and predicted phases of these elements, in the same method. Most of those were relaxed by a learned potential and then loosely by DFT, which in a few left the potential's cell as it was.", "In our tests the cohesive energies of 22 transition metals missed by 0.4 eV per atom on average, and a compound carries its elements' errors in proportion.", "Without spin–orbit coupling, which lowers free atoms of Tl, Pb, Bi and Po, the cohesive energy is too high.", "A label such as Bi1 counts that element's sites, in the structure's order.", "The formation energy is relative to bcc Na, fcc Ag, rhombohedral Bi and trigonal Se.", "Our list of phases has no other structure of this formula, so none was compared.", "r²SCAN+rVV10 puts Cu's and Ag's filled d levels too high, so such a compound's gap is typically 0.6 to 1.1 eV too narrow, and can close.", "With spin–orbit coupling a gap in r²SCAN+rVV10 is usually too narrow, so it needn't be nearer the real one than the gap without."], "structure": {"cell": {"a": 17.944, "b": 4.154, "c": 8.227, "beta": 102.48}, "sites": [["Na", "2a", 0, 0, 0], ["Ag", "4i", 0.3343, 0, 0.6687], ["Bi", "2c", 0, 0, 0.5], ["Bi", "4i", 0.3332, 0, 0.1687], ["Se", "4i", 0.1677, 0, 0.0902], ["Se", "4i", 0.1699, 0, 0.5768], ["Se", "4i", 0.4971, 0, 0.7478]], "relaxed_in": "r²SCAN+rVV10", "before_relaxation": {"source": "a calculated one from the Alexandria database", "space_group": "C2/m", "cell": {"a": 18.177, "b": 4.205, "c": 8.351, "beta": 102.78}, "sites": [["Na", "2a", 0, 0, 0], ["Ag", "4i", 0.3347, 0, 0.6703], ["Bi", "2c", 0, 0, 0.5], ["Bi", "4i", 0.3332, 0, 0.1691], ["Se", "4i", 0.1685, 0, 0.0892], ["Se", "4i", 0.1698, 0, 0.5782], ["Se", "4i", 0.4971, 0, 0.7455]]}}, "values": {"formation_energy_eV_per_atom": -0.5, "energy_above_hull_meV_per_atom": 7, "cohesive_energy_eV_per_atom": 3.11, "band_gap_eV": 0.7, "gap_is_direct": false, "least_direct_gap_eV": 1.25, "density_g_per_cm3": 7.43, "volume_Å3_per_atom": 24.95, "magnetic_order": "none", "formation_energy_with_spin_orbit_eV_per_atom": -0.432, "band_gap_with_spin_orbit_eV": 0.34, "least_direct_gap_with_spin_orbit_eV": 0.9, "dimensions_of_bonding": 3, "is_polar": false, "nearest_neighbours_Å": {"Ag–Se": 2.85, "Bi–Se": 2.9, "Na–Se": 2.93}, "neighbours": {"Na": "6 Se (4 at 2.93 and 2 at 2.94 Å) [NaSe₆ octahedron]", "Ag": "6 Se (1 at 2.85, 3 at 2.88 and 2 at 2.89 Å) [AgSe₆ octahedron]", "Bi1 and Bi2": "6 Se at 2.90 to 2.98 Å [BiSe₆ octahedron]", "Se1": "2 Ag at 2.88 Å, 3 Bi (1 at 2.90 and 2 at 2.97 Å) and 1 Na at 2.94 Å", "Se2": "3 Ag (1 at 2.88 and 2 at 2.89 Å) and 3 Bi (2 at 2.96 and 1 at 2.98 Å)", "Se3": "1 Ag at 2.85 Å, 3 Bi (2 at 2.92 and 1 at 2.97 Å) and 2 Na at 2.93 Å"}, "lowest_mixture_of_other_formulas": [{"formula": "AgBiSe2", "space_group": "R-3m", "share_of_atoms": 0.667, "formation_energy_eV_per_atom": -0.33, "structure_is_from": "the Materials Project"}, {"formula": "NaBiSe2", "space_group": "R-3m", "share_of_atoms": 0.333, "formation_energy_eV_per_atom": -0.859, "structure_is_from": "the Materials Project"}], "energy_above_that_mixture_meV_per_atom": 7}, "notes_on_the_results": {"notes": ["Through its 6 Se, Na shares edges with 2 Na, 4 Ag and 6 Bi, and corners with 6 Bi. Through its 6 Se, Ag shares edges with 2 Na, 4 Ag and 6 Bi, and corners with 6 Bi. Through its 6 Se, Bi1 shares edges with 2 Na, 4 Ag and 6 Bi, and corners with 4 Na and 2 Ag. Through its 6 Se, Bi2 shares edges with 2 Na, 4 Ag and 6 Bi, and corners with 1 Na and 5 Ag.", "No moments survive from a start with parallel spins.", "The band gap is indirect, from a point near k = (0.98, 0.22, −0.51) to the zone-boundary point k = (1, 0, −0.5). The least direct gap lies at a point near k = (0, 0.27, 0). Here k is in the reciprocal axes of the conventional cell."], "on_the_method": {"known_error": "On compounds with a large volume per atom in our tests, it missed measured formation enthalpies by 0.06 eV per atom and volumes by 1.7% on average. Its competing phases and elements may have used any of our builds. Put on one zero, their energies agreed within 0.13 meV per atom in nine of ten, but about one magnetic run in fifty ended in another state."}}, "run_times": {"relaxation_and_ground_state": ["The learned potential PET-MAD, first guess at the structure, which DFT may not use (12 atoms): 14 s on 4 vCPUs (Intel Xeon).", "r²SCAN+rVV10 single point, 2 runs (12 atoms, 36 k-points): 11 s and 22 s (spin-polarised) on 4 vCPUs (Intel Xeon).", "r²SCAN+rVV10 single point (12 atoms, 150 k-points): 13 s on 16 vCPUs (Intel Xeon).", "r²SCAN+rVV10 relaxation (12 atoms, 80 k-points, 6 steps): 11 s on 16 vCPUs (Intel Xeon).", "r²SCAN+rVV10 single point with band energies, 2 runs (12 atoms, 96 k-points): 12 s (bands at 63 k-points) and 23 s (bands at 158 k-points) on 16 vCPUs (Intel Xeon).", "r²SCAN+rVV10+SOC single point with band energies, 2 runs (12 atoms, 36 k-points): 9 s (with a search for the band edges over many further k-points) and 15 s (bands at 13 k-points) on 16 vCPUs.", "Together these used 25 vCPU-minutes."]}}